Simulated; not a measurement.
{"formula": "Ti4Cu3Zn2", "space_group": "C2/m", "property": "plasma frequency and Fermi velocity", "method": {"name": "r²SCAN", "program": "The DFT code and BoltzTraP2 26.3.1", "known_error": "In our tests on 28 metals, its plasma frequencies missed the measured ones by 13% in the median and were mostly too high, most of all in the magnets Fe and FeSn, at 1.7 and 2.6 times the measured."}, "notes": ["BoltzTraP2 interpolated the bands from 1675 irreducible k-points. The sums over the Fermi surface are at 300 K, without spin–orbit coupling. The plasma frequency is Drude's, unscreened. All electrons are taken to have one mean free path λ, which isn't calculated. Correlations that make electrons heavier are left out.", "These are the figures of the magnetic order that is given, and can change much with that order.", "The remaining notes are on the crystal's structure and ground state.", "r²SCAN can give a metal moments that are too large, or that the real one lacks, and can choose the wrong order."], "values": {"plasma_frequency_eV": 2.61, "rms_fermi_velocity_1e5_m_per_s": 2.42, "resistivity_times_mean_free_path_1e-16_ohm_m2": 18.8, "lowest_plasma_frequency_eV": 2.12, "highest_plasma_frequency_eV": 3.04, "resistivity_times_mean_free_path_along_best_axis_1e-16_ohm_m2": 13.7, "resistivity_times_mean_free_path_along_worst_axis_1e-16_ohm_m2": 27.6}, "structure": {"cell": {"a": 8.651, "b": 4.024, "c": 7.971, "beta": 110.92}, "sites": [["Ti", "4i", 0.0236, 0, 0.3378], ["Ti", "4i", 0.341, 0, 0.1093], ["Cu", "2a", 0, 0, 0], ["Cu", "4i", 0.3457, 0, 0.448], ["Zn", "4i", 0.3083, 0, 0.7542]], "relaxed_in": "r²SCAN", "starting_structure": "a calculated one from the Alexandria database"}, "ground_state": {"method": "r²SCAN", "program": "dft", "energy_above_hull_meV_per_atom": 63, "magnetic_order": "antiferromagnetic"}, "notes_on_the_results": {"notes": ["The plasma frequency is 3.04 eV along b, 2.60 at 10° from c and 2.12 at 10° from the normal to the bc plane, with a root mean square of 2.61. On their own k-mesh, these sums have 0.64 states per eV and atom at the Fermi level.", "The resistivity times λ is 13.7 × 10⁻¹⁶ Ω m² along b, 20.0 at 9° from c and 27.6 at 9° from the normal to the bc plane, with a harmonic mean of 18.8."]}, "run_times": {"this_property": ["r²SCAN single point with band energies, 12 runs (18 atoms, 400 k-points, spin-polarised): from 54 s (bands at 257 k-points) to 2.6 min (bands at 335 k-points) on 16 vCPUs, summing to 19 min.", "BoltzTraP2, band interpolation and Boltzmann transport, 4 runs (18 atoms, 20 bands): from 7 s (104 irreducible k-points) to 25 s (1,675 irreducible k-points) on 4 vCPUs (AMD EPYC), summing to 48 s.", "Together these used 5.1 vCPU-hours."]}}